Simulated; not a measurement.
{"fragment": "N2", "formula": "N2", "face": "C54-TiSi₂(131)", "about": "Part of a network of reactions for the thermal atomic layer deposition of TiSi2 on itself. The slab was cut from the crystal at rev-vdW-DF2's lattice (a = 4.805, b = 8.267, c = 8.541 Å), and is 7.5 Å thick, with its lowest 50% of atoms held and Si and Ti outermost. In rev-vdW-DF2 its surface energy is 10% above that of the lowest face that was tried, (111), at chemical potentials midway between those of the film's equilibria with its two neighbouring solids. In rev-vdW-DF2's tests of this slab with Cl, CO and an adatom, a finer k-mesh than the energies' moved an energy of adsorption by up to 0.01 eV (0.8%), a wider cell (where the site was the same) by 0.008 eV (0.5%), and more held layers by 0.01 eV (0.7%), where the percentages are of those energies' mean size. By rev-vdW-DF2's static energies this ending would take up more Si even at the film's Si-poor limit, so a lone fragment here binds to a face that would probably be partly covered. The film is taken to be this form of the crystal, though it may grow in another, or be amorphous.", "method": "Plane-wave PAW DFT. rev-vdW-DF2 made the structures and vibrations, from starts that learned potentials proposed, and r²SCAN+rVV10, optB88-vdW and RPBE are single points on those structures. optB88-vdW is close kin to rev-vdW-DF2, so their agreement shows little, and RPBE has no dispersion, so it binds large fragments too weakly. A star marks what is adsorbed. Each fragment is alone in its cell on a clean face, where a film that grows is crowded and rough. Energies are electronic, with no zero-point energy unless they say so. The slab is Ti24Si48, with its lowest 36 atoms held, in a cell of 1.11 nm² by 25 Å, with a dipole correction. Its k-mesh is 2×2 shifted for structures and 3×3 shifted for energies, which are extrapolated from a Gaussian smearing of 0.2 eV. Each energy had a search for lower electronic states. rev-vdW-DF2's also tested for a magnet, and the other methods have spin only where it found one. Free molecules and solids were relaxed in rev-vdW-DF2 too, in cells and meshes of their own, and each method has one cutoff for them and the slab. Atoms count as bonded within 1.22 times the sum of their covalent radii plus 0.1 Å, and hollows of different stacking aren't told apart. Wavenumbers are with the slab held still, so by the reduced mass the stretch of a bond to one of its atoms is too low, by up to about half where that atom is much the lighter.", "search": "The learned potential PET-MAD relaxed 40 starts, which were made by docking it at random sites. It then tried 16 changes to the lowest. Another learned potential relaxed 48 more starts. DFT relaxed 5 of the proposed structures.", "known_errors": ["Against 9 binding energies of H, O and small molecules on Ru, Rh and Ir, derived from measurements, the mean absolute error was 0.33 eV (29% of the mean size) in rev-vdW-DF2, 0.49 (43%) in r²SCAN+rVV10, 0.33 (29%) in optB88-vdW and 0.29 (25%) in RPBE. In rev-vdW-DF2, all of them were too strong. RPBE's error is mostly that of NH₃ and two alkanes, which it binds too weakly or not at all. In rev-vdW-DF2, 7 differences between them of over 0.2 eV (0.61 on average) were 25% off, and 100% had the right sign. So rev-vdW-DF2 missed our pass mark (0.2 eV and 25%, with differences under 50% off and 85% right in sign). Trends between faces are barely tested. No measured case had a halogen, a precursor or a large ligand, or was on Mo or a compound.", "A random 75 early fragments were searched again, about three times as hard and from another seed. In rev-vdW-DF2 that found a state over 0.1 eV lower (3% of a mean formation energy) in 6 of them, by at most 0.8 eV. The larger ones among them had had about 50 to 65 starts on PET-MAD, where later ones have 112."], "adsorption_energy_eV": {"reaction": "N2(g) → N2*", "rev-vdW-DF2": -0.82, "r²SCAN+rVV10": -0.79, "optB88-vdW": -0.82, "RPBE": -0.14, "range": "0.68 eV, 106% of their mean size (0.03 eV without RPBE)", "signs": "agree"}, "formation_energy_eV": {"reaction": "2 NH3(g) → N2* + 3 H2(g)", "rev-vdW-DF2": 0.86, "r²SCAN+rVV10": 1.2, "optB88-vdW": 0.73, "RPBE": 1.47, "range": "0.74 eV, 69% of their mean size (0.47 eV without RPBE)", "signs": "agree"}, "desorption": {"about": "Whole, by detailed balance with an ideal gas, assuming that every collision sticks with no barrier, on 15 sites a nm². It may react sooner. The adsorbate's atoms vibrate harmonically on a rigid slab, with imaginary modes and those under 50 cm⁻¹ raised to that, which understates the entropy of what is loosely bound.", "°C": [200, 300, 400], "rev-vdW-DF2_zero_point_change_on_adsorbing_eV": 0.06, "free_energy_of_adsorption_at_10_Pa_eV": {"rev-vdW-DF2": [0.35, 0.6, 0.83], "r²SCAN+rVV10": [0.39, 0.63, 0.87], "optB88-vdW": [0.36, 0.6, 0.84]}, "log10_rate_constant_per_s": {"rev-vdW-DF2": [8.0, 9.4, 10.3], "r²SCAN+rVV10": [8.3, 9.7, 10.6], "optB88-vdW": [8.0, 9.4, 10.4], "range": [0.3, 0.3, 0.3]}, "unbound_at_this_structure_or_too_weakly_bound_for_a_rate_in": ["RPBE"]}, "in_rev-vdW-DF2": {"bonded": "N to 1 Ti; N to 2 Ti", "bonds_to_the_slab_Å": {"N1–Ti(s)": [2.1], "N2–Ti(s)": [2.01, 2.18]}, "own_bonds_Å": {"N1–N2": 1.19}, "bader_charge_e": -0.85, "bader_charges_e": {"N1": -0.3, "N2": -0.55}, "work_function_eV": {"clean": 4.38, "with_it": 4.7}, "d_band_centre_of_the_bonded_atoms_when_clean_eV": 1.09, "largest_move_of_a_slab_atom_Å": 0.31, "wavenumbers_cm-1": "128 264 321 392 493 1653", "poses_and_their_eV_above_it_on_the_structures_mesh": [["N to 1 Ti; N to 2 Ti", 0.0], ["N to 1 Ti", 0.02], ["N to 1 Si and 1 Ti; N to 2 Ti", 0.31], ["N to 1 Ti", 0.37], ["N to 2 Ti; N to 1 Ti", 0.37]], "structure_Å": "N1 0.00 0.00 1.92; N2 0.37 -0.87 1.20; Ti(s) -0.16 0.90 0.03; Ti(s) 0.80 -1.93 -0.46"}, "run_times": ["a search for a fragment's poses with the learned potential PET-MAD (74 atoms): 150 s on 16 vCPUs (Intel Xeon).", "relaxations with a learned potential, and not DFT (74 atoms): 6 s on one shared H100.", "rev-vdW-DF2 relaxation of a slab, 6 runs (72 to 74 atoms): 31 to 108 s each on 16 vCPUs (AMD EPYC, Intel Xeon).", "rev-vdW-DF2 single point on a slab, with a search for lower electronic states, 4 runs (72 to 74 atoms): 14 to 1,030 s each on 16 vCPUs (AMD EPYC, Intel Xeon).", "r²SCAN+rVV10 single point on a slab, with a search for lower electronic states, 2 runs (72 to 74 atoms): 87 to 104 s each on 16 vCPUs (AMD EPYC).", "optB88-vdW single point on a slab, with a search for lower electronic states, 2 runs (72 to 74 atoms): 31 to 41 s each on 16 vCPUs (AMD EPYC, Intel Xeon).", "RPBE single point on a slab, with a search for lower electronic states, 2 runs (72 to 74 atoms): 40 to 43 s each on 16 vCPUs (Intel Xeon).", "rev-vdW-DF2 force constants of an adsorbate by finite differences in the DFT code (74 atoms): 424 s on 16 vCPUs (Intel Xeon)."]}